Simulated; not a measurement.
{"series": "decomposition of an adsorbed fragment, as the crystal changes (reaction: PH₂* → PH* + H*; face: (001)-2×1; cover of the other sites: none; other atom's group: H; strain: that of growth on Si; at the two atoms of one dimer (Si–PH₂ and Si–H))", "what_changes": "the crystal", "about": "These values are gathered from the members' own records, and the series may have further members that aren't given here. A pair of members is compared in the methods that have both. The methods disagree on it if two put it in opposite orders, each by more than any stated margin, and it's otherwise too close to tell if one is within that margin. Signs are counted likewise. A percentage is null where the mean size is within the margin. Agreement between methods doesn't show that they're right.", "quantities": [{"quantity": "the barrier from the lowest earlier minimum on the surface to the saddle, in eV", "methods_and_checks": ["Plane-wave PAW DFT on slabs in the DFT code, with no zero-point terms. A learned potential proposed the structures, r²SCAN+rVV10 converged them, and any other method is a single point on those. This sort of step missed our check against measurements. Against a barrier that we estimated from the measured lifetime of SiH₃ on Si(001) and an assumed prefactor, with zero-point terms added and the lowest of our mechanisms, r²SCAN+rVV10 was 0.34 eV too low (36% of its size). On the same structures the error was 0.34 eV (37%) in HSE06-D3(BJ), 0.53 eV (56%) in rev-vdW-DF2, 0.40 eV (43%) in RPBE. RPBE has no dispersion term, so can put a state that dispersion binds, as it does a large adsorbed molecule, far too high. The methods' agreement is therefore also counted without it."], "members": [{"member": "Si", "note": "Its own record lists a doubt. In one of its states a bare dimer is flat, and the methods disagree on what that costs.", "r²SCAN+rVV10": 0.95, "HSE06-D3(BJ)": 1.16, "rev-vdW-DF2": 1.2, "RPBE": 1.26}, {"member": "Si₀.₅Ge₀.₅", "note": "Its own record lists a doubt. In one of its states a bare dimer is flat, and the methods disagree on what that costs.", "r²SCAN+rVV10": 0.85, "HSE06-D3(BJ)": 1.03, "rev-vdW-DF2": 0.94, "RPBE": 0.97}], "agreement": {"margin": 0.03, "all methods but RPBE": {"on_each_member's_sign": {"agree": 2, "disagree": 0}, "on_each_pair's_order": {"agree": 1, "disagree": 0}}, "all methods": {"on_each_member's_sign": {"agree": 2, "disagree": 0}, "on_each_pair's_order": {"agree": 1, "disagree": 0}}, "HSE06-D3(BJ) against r²SCAN+rVV10": {"on_each_member's_sign": {"agree": 2, "disagree": 0}, "on_each_pair's_order": {"agree": 1, "disagree": 0}, "mean_difference": 0.195, "mean_absolute_difference_as_percent_of_the_mean_size": 21.7, "mean_absolute_difference_in_changes_between_members_as_percent_of_their_mean_size": 30.0}, "rev-vdW-DF2 against r²SCAN+rVV10": {"on_each_member's_sign": {"agree": 2, "disagree": 0}, "on_each_pair's_order": {"agree": 1, "disagree": 0}, "mean_difference": 0.17, "mean_absolute_difference_as_percent_of_the_mean_size": 18.9, "mean_absolute_difference_in_changes_between_members_as_percent_of_their_mean_size": 160.0}, "RPBE against r²SCAN+rVV10": {"on_each_member's_sign": {"agree": 2, "disagree": 0}, "on_each_pair's_order": {"agree": 1, "disagree": 0}, "mean_difference": 0.215, "mean_absolute_difference_as_percent_of_the_mean_size": 23.9, "mean_absolute_difference_in_changes_between_members_as_percent_of_their_mean_size": 190.0}}}, {"quantity": "the largest rise on the whole way from the reactants to the products, any desorption included, in eV", "methods_and_checks": ["Plane-wave PAW DFT on slabs in the DFT code, with no zero-point terms. A learned potential proposed the structures, r²SCAN+rVV10 converged them, and any other method is a single point on those. This sort of step missed our check against measurements. Against a barrier that we estimated from the measured lifetime of SiH₃ on Si(001) and an assumed prefactor, with zero-point terms added and the lowest of our mechanisms, r²SCAN+rVV10 was 0.34 eV too low (36% of its size). On the same structures the error was 0.34 eV (37%) in HSE06-D3(BJ), 0.53 eV (56%) in rev-vdW-DF2, 0.40 eV (43%) in RPBE. RPBE has no dispersion term, so can put a state that dispersion binds, as it does a large adsorbed molecule, far too high. The methods' agreement is therefore also counted without it."], "members": [{"member": "Si", "note": "Its own record lists a doubt. In one of its states a bare dimer is flat, and the methods disagree on what that costs.", "r²SCAN+rVV10": 0.95, "HSE06-D3(BJ)": 1.16, "rev-vdW-DF2": 1.2, "RPBE": 1.26}, {"member": "Si₀.₅Ge₀.₅", "note": "Its own record lists a doubt. In one of its states a bare dimer is flat, and the methods disagree on what that costs.", "r²SCAN+rVV10": 0.85, "HSE06-D3(BJ)": 1.03, "rev-vdW-DF2": 0.94, "RPBE": 0.97}], "agreement": {"margin": 0.03, "all methods but RPBE": {"on_each_member's_sign": {"agree": 2, "disagree": 0}, "on_each_pair's_order": {"agree": 1, "disagree": 0}}, "all methods": {"on_each_member's_sign": {"agree": 2, "disagree": 0}, "on_each_pair's_order": {"agree": 1, "disagree": 0}}, "HSE06-D3(BJ) against r²SCAN+rVV10": {"on_each_member's_sign": {"agree": 2, "disagree": 0}, "on_each_pair's_order": {"agree": 1, "disagree": 0}, "mean_difference": 0.195, "mean_absolute_difference_as_percent_of_the_mean_size": 21.7, "mean_absolute_difference_in_changes_between_members_as_percent_of_their_mean_size": 30.0}, "rev-vdW-DF2 against r²SCAN+rVV10": {"on_each_member's_sign": {"agree": 2, "disagree": 0}, "on_each_pair's_order": {"agree": 1, "disagree": 0}, "mean_difference": 0.17, "mean_absolute_difference_as_percent_of_the_mean_size": 18.9, "mean_absolute_difference_in_changes_between_members_as_percent_of_their_mean_size": 160.0}, "RPBE against r²SCAN+rVV10": {"on_each_member's_sign": {"agree": 2, "disagree": 0}, "on_each_pair's_order": {"agree": 1, "disagree": 0}, "mean_difference": 0.215, "mean_absolute_difference_as_percent_of_the_mean_size": 23.9, "mean_absolute_difference_in_changes_between_members_as_percent_of_their_mean_size": 190.0}}}, {"quantity": "the reaction energy, in eV", "methods_and_checks": ["Plane-wave PAW DFT on slabs in the DFT code, with no zero-point terms. A learned potential proposed the structures, r²SCAN+rVV10 converged them, and any other method is a single point on those. This sort of step missed our check against measurements. Against a barrier that we estimated from the measured lifetime of SiH₃ on Si(001) and an assumed prefactor, with zero-point terms added and the lowest of our mechanisms, r²SCAN+rVV10 was 0.34 eV too low (36% of its size). On the same structures the error was 0.34 eV (37%) in HSE06-D3(BJ), 0.53 eV (56%) in rev-vdW-DF2, 0.40 eV (43%) in RPBE. RPBE has no dispersion term, so can put a state that dispersion binds, as it does a large adsorbed molecule, far too high. The methods' agreement is therefore also counted without it."], "members": [{"member": "Si", "note": "Its own record lists a doubt. In one of its states a bare dimer is flat, and the methods disagree on what that costs.", "r²SCAN+rVV10": -0.64, "HSE06-D3(BJ)": -0.54, "rev-vdW-DF2": -0.54, "RPBE": -0.48}, {"member": "Si₀.₅Ge₀.₅", "note": "Its own record lists a doubt. In one of its states a bare dimer is flat, and the methods disagree on what that costs.", "r²SCAN+rVV10": -0.44, "HSE06-D3(BJ)": -0.36, "rev-vdW-DF2": -0.34, "RPBE": -0.29}], "agreement": {"margin": 0.03, "all methods but RPBE": {"on_each_member's_sign": {"agree": 2, "disagree": 0}, "on_each_pair's_order": {"agree": 1, "disagree": 0}}, "all methods": {"on_each_member's_sign": {"agree": 2, "disagree": 0}, "on_each_pair's_order": {"agree": 1, "disagree": 0}}, "HSE06-D3(BJ) against r²SCAN+rVV10": {"on_each_member's_sign": {"agree": 2, "disagree": 0}, "on_each_pair's_order": {"agree": 1, "disagree": 0}, "mean_difference": 0.09, "mean_absolute_difference_as_percent_of_the_mean_size": 16.7, "mean_absolute_difference_in_changes_between_members_as_percent_of_their_mean_size": 10.0}, "rev-vdW-DF2 against r²SCAN+rVV10": {"on_each_member's_sign": {"agree": 2, "disagree": 0}, "on_each_pair's_order": {"agree": 1, "disagree": 0}, "mean_difference": 0.1, "mean_absolute_difference_as_percent_of_the_mean_size": 18.5, "mean_absolute_difference_in_changes_between_members_as_percent_of_their_mean_size": 0.0}, "RPBE against r²SCAN+rVV10": {"on_each_member's_sign": {"agree": 2, "disagree": 0}, "on_each_pair's_order": {"agree": 1, "disagree": 0}, "mean_difference": 0.155, "mean_absolute_difference_as_percent_of_the_mean_size": 28.7, "mean_absolute_difference_in_changes_between_members_as_percent_of_their_mean_size": 5.0}}}]}